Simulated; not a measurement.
{"formula": "Ga4TiO8", "space_group": "C2/m", "property": "point defect", "of": {"defect": "N on O's site", "site": ["O", "4i", 0.3547, 0, 0.5406]}, "method": {"name": "r²SCAN supercell at one k-point, searched from several starting structures in PBEsol, corrected for its size, and set against HSE06's band edges", "program": "VASP 6.6.1, with our DFT code for the band edges and the permittivity, and pydefect 0.10.1 for the correction", "known_error": "Twenty-four acceptors' levels were 0.26 eV from measured ones on average, and mostly too deep; formation energies were 0.5 eV off for Schottky and Frenkel pairs, nearly all in halides, and a like calculation of neutral oxygen vacancies was 0.8 eV off."}, "notes": ["N₂ and O₂ are taken as no richer than at 1000 K and 1 bar, and all else is at 0 K.", "Each charge's spin was chosen at a k-point that splits degenerate levels, and in PBEsol unless another came close there, so a higher one may be the true one. Only the nearest neighbours are listed, so longer bonds may be left out. In such a compound of Ti, HSE06's gap may be too wide as well as too narrow, and the levels' depths err with it. The edges' error also passes into the formation energies of charged states, and of those with a shallow or localised carrier.", "The remaining notes are on the crystal's structure and ground state.", "The gap in r²SCAN is typically 20 to 30% too narrow, by our tests."], "caution": "Some of these results are doubtful; see the notes after them.", "values": {"host_band_gap_eV": 4.26, "stable_charges": [1, 0, -1], "transition_levels": [{"charges": "+1/0", "above_valence_band_eV": 1.21, "below_conduction_band_eV": 3.05}, {"charges": "0/-1", "above_valence_band_eV": 1.6, "below_conduction_band_eV": 2.66}], "formation_energy_with_fermi_level_at_valence_band_top_eV": {"+1": 1.56, "0": 2.77, "-1": 4.37}, "formation_energy_with_fermi_level_in_mid_gap_eV": 2.24, "growth_for_these_energies": {"favours_the_defect": "most", "chemical_potentials_from_elements_at_0_K_eV": {"N": -1.03, "O": -3.29}, "in_equilibrium_with": ["N₂ gas at 1000 K and 1 bar", "solid Ga₂O₃ from the Materials Project", "solid GaN from the Materials Project"]}, "unpaired_electrons": {"+1": 2, "0": 1, "-1": 0}, "capture_of_a_carrier": {"charge_before": 0, "captures": "electron", "zero_phonon_line_eV": 2.66, "relaxation_energy_eV": 1.12, "mean_phonon_energy_meV": 58, "huang_rhys_factor": 19.3, "classical_barrier_to_nonradiative_capture_eV": 0.52, "emission_peak_if_radiative_eV": 1.53, "emission_width_at_300_K_eV": 0.67}}, "structure": {"cell": {"a": 12.234, "b": 3.023, "c": 9.495, "beta": 124.29}, "sites": [["Ga", "4i", 0.2402, 0, 0.6362], ["Ga", "4i", 0.4642, 0, 0.2877], ["Ti", "2a", 0, 0, 0], ["O", "4i", 0.1076, 0, 0.6891], ["O", "4i", 0.1657, 0, 0.2202], ["O", "4i", 0.3547, 0, 0.5406], ["O", "4i", 0.4428, 0, 0.0794]], "relaxed_in": "r²SCAN", "starting_structure": "a calculated one from the Materials Project"}, "ground_state": {"method": "r²SCAN", "program": "our DFT code", "energy_above_hull_meV_per_atom": 5, "magnetic_order": "none"}, "notes_on_the_results": {"notes": ["Charges from +1 to −1 were calculated, in a supercell of 65 atoms whose images lie 9.5 Å apart. There, at one mean-value k-point, away from Γ, VASP relaxed twelve defect structures with PBEsol, and then, with r²SCAN, the best at each charge that the defect held. A relaxation stops, often at its first step in the second functional, once it is predicted to gain under 4 meV more in the first or 8 meV in the second, and that gain is counted. One that runs out of steps may have up to 50 meV left. The size correction (after Kumagai and Oba) uses a static permittivity of 10 to 79 by axis. Of three sites it is on the one that is lowest at a charge of −1, by 0.05 and 0.63 eV in PBEsol. Its other charges were started only there, and on another site its levels may differ. Of the four sites that O has, only three were calculated.", "Aligned by the mean electrostatic potential, HSE06's valence-band top lies 0.79 eV below r²SCAN's, and its conduction-band bottom 0.51 eV above r²SCAN's, whose gap is 2.97 eV with the supercell's settings. Unless it is said below, a deep level stays put while those edges move, so its depth changes by that edge's shift.", "At a charge of −1, it has 4 Ga at 1.85 to 1.97 Å, where O had 4 Ga at 1.87 to 2.06 Å. At a charge of 0, with one unpaired electron and 62% of the atoms' spin on one N, it has 4 Ga at 1.89 to 2.16 Å, where O had 4 Ga at 1.87 to 2.06 Å. At a charge of +1, with two unpaired electrons and 63% of the atoms' spin on one N, it has 4 Ga at 1.93 to 2.28 Å, where O had 4 Ga at 1.87 to 2.06 Å.", "These energies put the crystal 5 meV per atom above its competing phases of other formulas, which is within the functional's error, so it is taken as level with them, which narrows the chemical potentials' range or fixes them.", "At a charge of 0 the defect can capture an electron from the conduction-band bottom, which frees 2.66 eV. The atoms then move, by 1.9 amu^½ Å in mass-weighted distance, and give 1.12 eV to phonons, so the emission peaks at 1.53 eV. Of that relaxation, 0.42 eV is the correction for the cell's size, mostly for the ions' polarisation beyond it. The motion and its forces are only those within the cell. By the forces that set off that motion, the phonons' mean energy is 58 meV, and so the Huang–Rhys factor is 19. That makes the band 0.60 eV wide at half its height in the cold, and 0.67 eV at 300 K. The two states' parabolas cross 0.52 eV up, which is the classical barrier to capture without light. Any error in HSE06's gap passes into these energies. Stiff modes rule the phonons' mean energy, so the Huang–Rhys factor is a lower bound. The electron is taken from its band's edge, though by this method it first traps itself in this crystal, by 0.54 eV, which would lower the zero-phonon line by as much. In our tests in GaN, this method's emission peaks were 0.15 to 0.9 eV too low."]}, "run_times": {"this_property": ["Our DFT code, r²SCAN single point (13 atoms, 81 k-points): 9 s on 4 vCPUs (AMD EPYC).", "Our DFT code, HSE06 single point with band energies (13 atoms, 81 k-points, bands at 1 k-point): 51 s on 16 vCPUs (AMD EPYC).", "Our DFT code, r²SCAN single point with band energies (13 atoms, 135 k-points, bands at 4 k-points): 10 s on 4 vCPUs (AMD EPYC).", "Our DFT code, r²SCAN DFPT Γ-point phonons, permittivity and Born charges with their ground state (13 atoms, 81 k-points, further k-points of its own for the field's response): 31 s on 16 vCPUs (AMD EPYC).", "Our DFT code, r²SCAN DFPT Γ-point phonons with their ground state (13 atoms, 240 k-points): 30 s on 16 vCPUs (AMD EPYC).", "pydefect, finite-size charge corrections, 13 runs: 2 to 4 s each on 4 vCPUs (AMD EPYC), summing to 38 s.", "Its runs, timed or not, include those on the perfect crystal, and any on an element, but not those behind its hull of competing phases."]}}